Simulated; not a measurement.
{"formula": "HfGeTe3", "space_group": "Pnma", "property": "refractive index and optical absorption", "method": {"name": "r²SCAN+rVV10 by independent particles, moved to HSE06's gap, without excitons, local fields, phonons or spin–orbit coupling", "program": "dft", "known_error": "In our tests on 54 crystals with direct gaps over 1.2 eV, it missed the refractive index measured below the gap by 3% on average, while Abbe numbers were about a quarter too high, and absorption near the edge was often only half the measured."}, "notes": ["Local fields would lower the index and the absorption most for light polarised perpendicular to its chains. If p, d or f levels of Te form a band edge, spin–orbit coupling mixes them, which can brighten a weak or forbidden transition, though not one that parity forbids, and can shrink the spread between polarisations.", "The remaining notes are on the crystal's structure and ground state.", "The ground state's band edges weren't searched for again with spin–orbit coupling, so its gap with that may be too wide. The ground state's two gaps alone don't show whether spin–orbit coupling has inverted the bands.", "With spin–orbit coupling a gap in r²SCAN+rVV10 is usually too narrow, unless the bands are inverted, so it needn't be nearer the real one than the gap without."], "caution": "Some of these results are doubtful; see the notes after them.", "structure": {"cell": {"a": 10.42, "b": 4.002, "c": 15.173}, "sites": [["Hf", "4c", 0.1562, 0.25, 0.0441], ["Ge", "4c", 0.0696, 0.25, 0.646], ["Te", "4c", 0.0119, 0.25, 0.8828], ["Te", "4c", 0.1698, 0.25, 0.4763], ["Te", "4c", 0.2779, 0.25, 0.2135]], "relaxed_in": "r²SCAN+rVV10", "starting_structure": "a calculated one from the Alexandria database"}, "values": {"refractive_index_at_long_wavelengths": 3.62, "electronic_permittivity": 13.1, "refractive_index_at_589_nm": 3.83, "refractive_index_at_589_nm_by_polarisation": {"along a": 4.53, "along b": 2.94, "along c": 4.01}, "birefringence_at_long_wavelengths": 0.581, "birefringence_at_589_nm": 1.59, "abbe_number": null, "onset_of_direct_absorption_at_1_per_μm_eV": 0.68, "onset_above_band_gap_eV": 0.13, "onset_of_direct_absorption_at_10_per_μm_eV": 1.23, "direct_absorption_at_589_nm_per_μm": 20, "efficiency_of_an_ideal_solar_cell_0.5_μm_thick_by_direct_absorption_percent": 15.3}, "ground_state": {"method": "r²SCAN+rVV10", "program": "dft", "energy_above_hull_meV_per_atom": 40, "magnetic_order": "none"}, "notes_on_the_results": {"notes": ["Every transition is moved up by 0.26 eV, which makes the least direct gap 0.55 eV, as in HSE06. That is also its band gap.", "The transition across r²SCAN+rVV10's least direct gap, at Γ, is forbidden or nearly so: its Kane energy 2|p|²/m is under 0.01 eV. The first transition at that point whose mean Kane energy is 1 eV or more lies 0.67 eV higher.", "Some polarisation reaches 1 per μm at 0.66 eV, and at 0.83 eV all of them do, a spread of 0.16 eV. By axis, it is first reached at 0.66 eV along a, 0.83 eV along b and 0.66 eV along c.", "Up to 8 eV, the mean ε₂, smoothed by 0.1 eV, has peaks of 5.5 at 1.3 eV, 13 at 2.6 eV and 15 at 4.5 eV.", "Light of 589 nm lies above the direct gap, so the index there is the real part of a complex one, which we haven't tested and which can change fast with the wavelength. The mean index rises by 0.0541 from 656 to 486 nm, for an Abbe number of 52.2, which doesn't count, since the crystal absorbs at or near those wavelengths.", "Sunlight (AM1.5G) offers 64.9 mA/cm² above the band gap of 0.55 eV, of which a film 500 nm thick on a mirror, with no reflection at its front, absorbs 58.6. With only the radiative loss of a perfect absorber with that gap, a film's efficiency would be 15.3%.", "Spin–orbit coupling, which is left out, narrows the least direct gap by 0.20 eV, and may move the onsets by as much. A solar cell's efficiency could be far from this one.", "The onsets share the error of HSE06's gap. In our tests on 27 semiconductors to which it gave under 1 eV, HSE06 missed the measured gap by 0.2 eV on average.", "The remaining notes are on the crystal's structure and ground state.", "In r²SCAN+rVV10, a gap as narrow as this crystal's is often half the real one, or less."]}, "run_times": {"this_property": ["HSE06 single point with band energies, 2 runs (20 atoms, 24 k-points): 61 s (bands at 4 k-points) and 65 s (bands at 5 k-points) on 32 vCPUs (AMD EPYC).", "r²SCAN+rVV10 single point with independent-particle optics (20 atoms, 60 k-points, 30-point k-mesh for the optics, 306 bands, k·p interpolation between the k-points): 89 s on 16 vCPUs (AMD EPYC).", "r²SCAN+rVV10 single point with independent-particle optics (20 atoms, 60 k-points, 1 k-point for the optics, 47 empty bands): 45 s on 16 vCPUs (AMD EPYC).", "Together these used 1.7 vCPU-hours."]}}